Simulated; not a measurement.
{"formula": "LiClO4·H2O", "space_group": "C2/c", "property": "Bader charges", "method": {"name": "r²SCAN, with Bader's analysis of the density", "program": "our DFT code", "known_error": "In our tests on over 100 crystals, our DFT code's and VASP's mean charges of an element differed by 0.01 e in the median, and by about 0.3 e at most, in perchlorates, where our DFT code's match a calculation with all the electrons."}, "notes": ["Sites are numbered by element in the order of the structure's list, and are given only where an element's atoms differ by 0.05 e or more.", "A Bader charge is not an oxidation state: in a salt it's usually smaller, and in an alloy it also counts how the atoms share the space.", "Our own script averages the atoms' charges, and gives any maximum of the density on a bond between two like atoms of a non-metal or metalloid to those atoms.", "The remaining notes are on the crystal's structure and ground state.", "The gap in r²SCAN is typically 20 to 30% too narrow, by our tests."], "values": {"mean_charges_e": {"Li": 0.92, "H": 0.62, "Cl": 3.39, "O": -1.11}, "charges_of_unlike_sites_e": {"O1": -1.08, "O2": -1.08, "O3": -1.25, "O4": -1.07, "O5": -1.08}, "mean_basin_volumes_Å3": {"Li": 3.2, "H": 2.0, "Cl": 5.2, "O": 15.6}}, "structure": {"cell": {"a": 14.254, "b": 5.308, "c": 10.291, "beta": 111.58}, "sites": [["Li", "4c", 0.25, 0.25, 0], ["Li", "4e", 0, 0.5709, 0.25], ["H", "8f", 0.0986, 0.4515, 0.0168], ["H", "8f", 0.1409, 0.3573, 0.439], ["Cl", "8f", 0.1297, 0.0497, 0.2086], ["O", "8f", 0.0669, 0.1689, 0.6566], ["O", "8f", 0.0697, 0.2767, 0.163], ["O", "8f", 0.1214, 0.4675, 0.9391], ["O", "8f", 0.1707, 0.0454, 0.3604], ["O", "8f", 0.2106, 0.0504, 0.1563]], "relaxed_in": "r²SCAN", "starting_structure": "a calculated one from the Materials Project"}, "ground_state": {"method": "r²SCAN", "program": "our DFT code", "energy_above_hull_meV_per_atom": 34, "magnetic_order": "none"}, "run_times": {"this_property": ["Our DFT code, r²SCAN single point with Bader charges (36 atoms, 120 k-points): 16 s on 16 vCPUs (AMD EPYC)."]}}